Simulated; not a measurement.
{"formula": "Ag3Cl2F", "space_group": "I4/mmm", "property": "band gap", "method": {"name": "HSE06, without phonons or spin–orbit coupling, but for the values that name the coupling", "program": "dft", "known_error": "In our tests on 80 compounds of Cu or Ag, HSE06 missed the measured gap by 0.35 eV on average, and was usually too narrow."}, "notes": ["Coordinates of k are in the reciprocal axes of the conventional cell."], "structure": {"cell": {"a": 3.843, "c": 15.645}, "sites": [["Ag", "2a", 0, 0, 0], ["Ag", "4e", 0, 0, 0.3487], ["Cl", "4e", 0, 0, 0.1629], ["F", "2b", 0, 0, 0.5]], "relaxed_in": "r²SCAN", "starting_structure": "a calculated one, made by putting other elements into a structure from the Materials Project or the Crystallography Open Database and relaxing it with the learned potential PET-OMat"}, "values": {"band_gap_eV": 2.09, "gap_type": "indirect", "valence_top_at": "zone-boundary point k = (0.5, 0, 0.5)", "conduction_bottom_at": "Γ", "least_direct_gap_eV": 3.75, "least_direct_gap_at": "Γ", "band_gap_with_spin_orbit_eV": 2.06}, "ground_state": {"method": "r²SCAN", "program": "dft", "energy_above_hull_meV_per_atom": 15, "band_gap_eV": 1.12, "magnetic_order": "none"}, "notes_on_the_results": {"notes": ["The gap with spin–orbit coupling is HSE06's, less the 0.03 eV that the coupling takes from the gap in r²SCAN on this structure."]}, "run_times": {"this_property": ["HSE06 single point with band energies (6 atoms, 147 k-points, bands at 2 k-points): 13 s on 16 vCPUs (AMD EPYC).", "r²SCAN+SOC single point with band energies (6 atoms, 72 k-points, with a search for the band edges over many further k-points): 3 s on 16 vCPUs (AMD EPYC).", "Together these used 4.3 vCPU-minutes.", "Of these, the runs added for a study of the band edges with spin–orbit coupling (methods run: r²SCAN+SOC) used 48 vCPU-seconds.", "A calculation may also rest on runs that weren't added for it."]}}